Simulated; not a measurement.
{"formula": "Tl4SnS3", "space_group": "P4/ncc", "property": "refractive index and optical absorption", "method": {"name": "r²SCAN+rVV10 by independent particles, moved to HSE06's gap, without excitons, local fields, phonons or spin–orbit coupling", "program": "dft", "known_error": "In our tests on 54 crystals with direct gaps over 1.2 eV, it missed the refractive index measured below the gap by 3% on average, while Abbe numbers were about a quarter too high, and absorption near the edge was often only half the measured."}, "notes": ["Local fields would lower the index and the absorption most for light polarised perpendicular to its layers. In our tests on four layered semiconductors, that index less the one within the layers was 0.2 to 0.6 too high, so a large birefringence may be half the real one, and a small one many times too small or of the wrong sign. If p, d or f levels of Tl form a band edge, spin–orbit coupling mixes them, which can brighten a weak or forbidden transition, though not one that parity forbids.", "Coordinates of k are in the reciprocal axes of the conventional cell.", "The remaining notes are on the crystal's structure and ground state.", "Without spin–orbit coupling, a narrow gap in r²SCAN+rVV10 of a compound of Sb, Te, Hg or Tl can be too wide as well as too narrow.", "With spin–orbit coupling a gap in r²SCAN+rVV10 is usually too narrow, so it needn't be nearer the real one than the gap without."], "caution": "Some of these results are doubtful; see the notes after them.", "structure": {"origin_choice": 2, "cell": {"a": 7.972, "c": 13.669}, "sites": [["Tl", "16g", 0.0948, 0.6019, 0.1019], ["Sn", "4c", 0.25, 0.25, 0.24], ["S", "4c", 0.25, 0.25, 0.4234], ["S", "8f", 0.0826, 0.9174, 0.25]], "relaxed_in": "r²SCAN+rVV10", "starting_structure": "a calculated one from the Materials Project"}, "values": {"refractive_index_at_long_wavelengths": 3.46, "electronic_permittivity": 11.9, "refractive_index_at_589_nm": 4.21, "refractive_index_at_589_nm_by_polarisation": {"across c": 4.33, "along c": 3.96}, "birefringence_at_long_wavelengths": 0.195, "birefringence_at_589_nm": 0.379, "abbe_number": null, "onset_of_direct_absorption_at_1_per_μm_eV": 1.48, "onset_above_band_gap_eV": 0.68, "onset_of_direct_absorption_at_10_per_μm_eV": 1.89, "direct_absorption_at_589_nm_per_μm": 11, "efficiency_of_an_ideal_solar_cell_0.5_μm_thick_by_direct_absorption_percent": 15.6}, "ground_state": {"method": "r²SCAN+rVV10", "program": "dft", "energy_above_hull_meV_per_atom": 28, "magnetic_order": "none"}, "notes_on_the_results": {"notes": ["Every transition is moved up by 0.21 eV, which makes the least direct gap 0.88 eV, as in HSE06. The band gap in HSE06 is 0.80 eV, and without phonons nothing is absorbed between the two.", "The transition across r²SCAN+rVV10's least direct gap, at a point near k = (0, 0, 0.33), is forbidden or nearly so: its Kane energy 2|p|²/m is under 0.01 eV. The first transition at that point whose mean Kane energy is 1 eV or more lies 0.85 eV higher.", "Direct absorption that is under 1 per μm, but can still matter in a thick piece, begins at the least direct gap of 0.88 eV.", "The polarisations' onsets lie close together: their spread, from where one reaches 1 per μm to where all do, is 0.08 eV.", "Up to 8 eV, the mean ε₂, smoothed by 0.1 eV, has a peak of 19 at 3.0 eV.", "Light of 589 nm lies above the direct gap, so the index there is the real part of a complex one, which we haven't tested and which can change fast with the wavelength. The mean index rises by 0.4823 from 656 to 486 nm, for an Abbe number of 6.7, which doesn't count, since the crystal absorbs at or near those wavelengths.", "Sunlight (AM1.5G) offers 54.6 mA/cm² above the band gap of 0.80 eV, of which a film 500 nm thick on a mirror, with no reflection at its front, absorbs 33.6 by direct transitions. With only the radiative loss of a perfect absorber with that gap, a film's efficiency would be 15.6%.", "Spin–orbit coupling, which is left out, narrows the least direct gap by 0.13 eV, and may move the onsets by as much.", "The onsets share the error of HSE06's gap. In our tests on 27 semiconductors to which it gave under 1 eV, HSE06 missed the measured gap by 0.2 eV on average.", "The remaining notes are on the crystal's structure and ground state.", "The ground state's band edges weren't searched for again with spin–orbit coupling, so its gap with that may be too wide."]}, "run_times": {"this_property": ["HSE06 single point with band energies (32 atoms, 18 k-points, bands at 3 k-points): 50 s on 32 vCPUs (AMD EPYC).", "r²SCAN+rVV10 single point with independent-particle optics (32 atoms, 75 k-points, 323 bands, k·p interpolation between the k-points): 82 s on 16 vCPUs (AMD EPYC).", "r²SCAN+rVV10 single point with independent-particle optics (32 atoms, 75 k-points, 1 k-point for the optics, 49 empty bands): 33 s on 16 vCPUs (AMD EPYC).", "Together these used 57 vCPU-minutes."]}}